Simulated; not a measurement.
{"material": "amorphous SiO₂/largely crystalline HfO₂ with an oxide layer of 75% Te and 25% La", "family": "dipole layers between amorphous silica and largely crystalline hafnia", "design": {"dopant": "Te", "codopant": "La", "share": 25}, "added_cations_1e14_per_cm2": {"La": 1.81, "Te": 5.44}, "method": "Learned potentials made this structure. NEP89 quenched the two films, and PET-MAD relaxed them, and then, with every mass set to 25 u, melted the middle of the stack at 5000 K, held it at 3200 K for 4.5 ps, cooled it to 1400 K in 9 ps and then to 100 K, and relaxed it. r²SCAN at 500 eV (PAW, Γ point, dipole correction) then relaxed it for up to 12 steps, towards 0.12 eV/Å. Atoms tagged 0 stayed where the potentials put them, and those tagged 2 moved as one body. The undoped stacks' and crystalline oxides' values were calculated beforehand in the DFT code, with the same PAW files. A threshold shift is the vacuum step of a blank, which is the same stack with a layer of HfO₂, less this stack's.", "check_against_measurements": "This method missed its check: for six elements, differences between mean shifts were 0.32 V off, where 0.25 was allowed and predicting no change gives 0.44. That supports a large change's direction, and not its size. The other quantities are unchecked. No measured shift was compared for Te.", "limits": "There is no silicon channel, gate metal or fixed charge, and the layer was put at the interface by hand. The potentials have no explicit long-range electrostatics. PET-MAD's energies favour large dipoles more than r²SCAN's do, so it probably exaggerates differences between layers. The slab's free faces can set its gap. The melt's height is fixed by an assumed volume for each oxide, which the added thickness mostly repeats.", "note": "This is one small glass. Its step scatters from glass to glass by 0.6 to 1.2 V, depending on the layer, so only the mean of many is a prediction. A state's shares are as the DFT code divides it among the atoms, and another division would give other shares.", "zero_of_the_shifts": "The blank only adds HfO₂ to HfO₂, which should shift nothing, yet its vacuum step lies 0.26 ± 0.05 V from that of the stack with no layer, for an unknown cause. So the zero of these shifts is unsure by about that much, and those from the blank were mostly more negative than the measured ones.", "threshold_shift_of_all_cells_V": {"mean": -0.716, "standard_error": 0.081, "cells": 128, "mean_from_the_stack_with_no_layer": -0.451}, "r2SCAN": {"vacuum_step_hafnia_less_silica_eV": -1.362, "slab_gap_eV": 2.964, "highest_filled_state_shares": {"Si": 0.0, "O": 0.74, "Hf": 0.02, "Te": 0.23, "La": 0.0}, "lowest_empty_state_shares": {"Si": 0.01, "O": 0.43, "Hf": 0.05, "Te": 0.51, "La": 0.01}, "threshold_shift_V": -1.04, "largest_force_left_eV_per_angstrom": 0.379, "dopants": {"La": {"effective_coordination_number": 4.64, "oxygen_bond_angstrom": 2.387, "share_of_its_oxygens_on_Si": 0.25, "share_of_its_oxygens_on_Hf": 0.38}, "Te": {"effective_coordination_number": 3.11, "oxygen_bond_angstrom": 1.908, "share_of_its_oxygens_on_Si": 0.24, "share_of_its_oxygens_on_Hf": 0.41}}, "Si_O_Si_bridges": 45, "oxygens_on_one_Si": 6, "O_O_bonds": 0}, "structure_from_the_learned_potentials": {"cell_angstrom": [10.5, 10.5, 30.0], "elements": "Si O O O O O Si Si Si O O Si O O O O Si O Si O O Si Si O O O Si O O Si O O Si Si O Si O Si O O Si Si Si O O O O O Si O O O O O O O O O Si O O O Si O Si O Si O O O Si O Hf Hf Hf O O O O O O O O O O O O Hf Hf Hf O O Hf Hf Hf O Hf Hf O Hf Hf O O O O O Hf O O O Hf Hf O Hf O O O Hf O Hf O O O O O O O O Hf O O O O O O Hf Hf Hf O Hf O O O O Te O O Te O O Te Te O La La O O O O O O O O Te O Te O", "tags": "11100010111010010101100000010100011110001100100101010010101101101001010122221122211221111112112221212121112211112111221221111222221221212221112211111111111111111111111", "positions_angstrom": [[9.823, 5.896, 11.3], [9.027, 5.461, 9.938], [4.161, 10.214, 9.767], [1.648, 9.165, 5.657], [3.771, 7.743, 5.279], [7.476, 1.032, 5.92], [2.586, 2.403, 12.151], [8.667, 5.42, 8.333], [9.339, 3.966, 13.787], [4.709, 8.837, 11.949], [5.801, 3.96, 10.973], [5.131, 8.196, 6.066], [10.172, 9.81, 12.529], [7.151, 5.95, 8.213], [3.136, 3.356, 7.222], [6.027, 6.657, 11.317], [9.757, 3.975, 6.311], [9.504, 4.765, 12.406], [4.71, 3.02, 7.194], [3.808, 2.209, 11.096], [1.97, 4.461, 9.241], [0.182, 9.459, 6.273], [2.316, 7.725, 5.975], [6.136, 0.165, 7.942], [9.752, 8.157, 5.936], [8.655, 4.036, 7.499], [6.038, 0.501, 6.383], [2.074, 9.337, 11.257], [9.465, 2.635, 5.506], [2.054, 4.903, 10.789], [4.958, 1.707, 6.256], [1.26, 6.576, 5.556], [10.224, 6.617, 6.121], [3.59, 9.063, 10.766], [3.173, 2.835, 13.606], [5.22, 2.572, 10.34], [9.177, 8.663, 14.502], [5.891, 5.716, 7.224], [1.317, 1.88, 8.524], [0.708, 3.971, 7.028], [5.778, 10.42, 9.497], [5.118, 5.314, 11.603], [0.189, 0.71, 8.683], [9.818, 6.382, 7.692], [7.417, 8.736, 12.503], [0.458, 9.828, 7.849], [9.933, 0.17, 5.557], [6.162, 1.236, 10.411], [9.016, 1.282, 6.274], [1.631, 3.561, 11.595], [6.062, 6.858, 6.05], [0.093, 0.376, 10.244], [9.345, 1.273, 7.894], [4.539, 5.926, 8.116], [3.545, 7.683, 9.922], [2.402, 7.455, 7.586], [9.448, 7.328, 11.972], [9.585, 5.311, 5.383], [0.869, 10.372, 11.563], [3.586, 5.344, 11.052], [4.741, 8.423, 7.637], [5.757, 8.867, 16.482], [9.02, 8.588, 12.906], [5.104, 2.772, 8.739], [6.212, 8.287, 11.498], [5.697, 9.625, 5.56], [1.774, 3.389, 8.093], [0.911, 6.012, 10.989], [5.662, 4.224, 6.625], [7.897, 4.897, 18.98], [3.788, 7.325, 8.392], [6.506, 9.074, 10.084], [4.414, 4.486, 24.281], [7.914, 9.739, 24.299], [6.164, 1.822, 23.184], [7.914, 0.707, 22.907], [2.668, 9.832, 20.891], [9.601, 7.337, 20.984], [6.166, 8.444, 24.668], [4.415, 3.233, 22.696], [7.918, 8.488, 22.714], [4.285, 7.581, 18.781], [10.228, 2.653, 13.973], [6.162, 5.633, 24.714], [6.161, 0.388, 24.72], [7.96, 2.067, 19.057], [6.177, 2.095, 21.018], [2.729, 6.154, 19.353], [4.431, 8.826, 20.598], [6.28, 6.003, 19.375], [6.282, 4.57, 20.871], [4.414, 0.706, 22.899], [9.544, 6.179, 19.137], [0.816, 3.264, 20.649], [4.414, 9.74, 24.296], [0.914, 0.707, 22.9], [0.914, 4.488, 24.286], [7.997, 3.446, 20.522], [4.416, 8.486, 22.713], [2.655, 0.776, 19.367], [7.912, 4.486, 24.285], [2.817, 7.332, 21.024], [2.664, 0.39, 24.717], [7.789, 10.059, 18.873], [0.16, 4.834, 17.86], [2.386, 4.547, 20.454], [2.666, 7.076, 23.193], [9.66, 3.194, 24.66], [2.781, 5.555, 17.333], [2.63, 2.058, 21.051], [4.468, 3.513, 20.62], [0.897, 8.71, 20.563], [9.667, 8.446, 24.67], [7.894, 8.777, 20.572], [9.733, 0.235, 17.093], [9.832, 4.608, 20.503], [7.915, 5.962, 22.901], [9.663, 1.825, 23.188], [7.76, 3.491, 13.885], [9.666, 7.077, 23.194], [2.666, 5.635, 24.714], [0.95, 7.169, 19.173], [5.989, 6.206, 17.226], [9.63, 2.061, 21.067], [2.078, 5.615, 13.575], [2.665, 3.194, 24.652], [0.909, 3.234, 22.702], [9.665, 0.389, 24.721], [2.664, 1.823, 23.183], [7.914, 3.234, 22.699], [4.174, 3.121, 16.422], [9.664, 5.634, 24.714], [0.916, 5.959, 22.9], [6.09, 7.347, 20.958], [0.914, 8.485, 22.712], [9.676, 0.723, 19.059], [0.914, 9.741, 24.295], [6.165, 7.077, 23.193], [6.163, 3.192, 24.653], [6.143, 0.889, 19.314], [4.494, 5.048, 19.281], [9.638, 9.857, 20.64], [4.415, 5.959, 22.896], [2.664, 8.447, 24.666], [7.316, 2.471, 15.468], [6.175, 9.91, 20.833], [4.406, 2.205, 19.162], [3.426, 4.675, 14.331], [1.023, 10.043, 19.037], [1.538, 3.675, 15.824], [0.317, 5.771, 16.199], [4.648, 7.421, 16.815], [1.647, 1.067, 12.386], [10.452, 0.708, 14.937], [8.152, 8.929, 16.705], [9.525, 6.953, 17.073], [7.866, 7.466, 19.013], [9.465, 4.962, 15.111], [8.149, 0.858, 14.984], [4.4, 10.2, 19.069], [5.669, 2.043, 14.674], [0.826, 2.074, 19.041], [2.725, 1.17, 17.238], [4.4, 1.193, 16.06], [4.978, 5.169, 13.216], [2.52, 3.525, 17.411], [5.932, 1.091, 17.167]]}, "structure_after_r2SCAN": {"cell_angstrom": [10.5, 10.5, 30.0], "elements": "Si O O O O O Si Si Si O O Si O O O O Si O Si O O Si Si O O O Si O O Si O O Si Si O Si O Si O O Si Si Si O O O O O Si O O O O O O O O O Si O O O Si O Si O Si O O O Si O Hf Hf Hf O O O O O O O O O O O O Hf Hf Hf O O Hf Hf Hf O Hf Hf O Hf Hf O O O O O Hf O O O Hf Hf O Hf O O O Hf O Hf O O O O O O O O Hf O O O O O O Hf Hf Hf O Hf O O O O Te O O Te O O Te Te O La La O O O O O O O O Te O Te O", "tags": "11100010111010010101100000010100011110001100100101010010101101101001010122221122211221111112112221212121112211112111221221111222221221212221112211111111111111111111111", "positions_angstrom": [[9.733, 5.707, 11.341], [9.023, 5.352, 9.92], [4.119, 10.147, 9.74], [1.648, 9.165, 5.657], [3.771, 7.743, 5.279], [7.476, 1.032, 5.92], [2.57, 2.254, 12.087], [8.667, 5.42, 8.333], [9.12, 3.509, 13.601], [4.667, 8.805, 11.946], [5.736, 3.895, 11.002], [5.131, 8.196, 6.066], [10.142, 9.623, 12.465], [7.151, 5.95, 8.213], [3.136, 3.356, 7.222], [5.954, 6.601, 11.343], [9.757, 3.975, 6.311], [9.315, 4.544, 12.38], [4.71, 3.02, 7.194], [3.736, 2.127, 10.965], [1.956, 4.433, 9.277], [0.182, 9.459, 6.273], [2.316, 7.725, 5.975], [6.136, 0.165, 7.942], [9.752, 8.157, 5.936], [8.655, 4.036, 7.499], [6.038, 0.501, 6.383], [2.015, 9.216, 11.199], [9.465, 2.635, 5.506], [2.007, 4.793, 10.847], [4.958, 1.707, 6.256], [1.26, 6.576, 5.556], [10.224, 6.617, 6.121], [3.551, 9.004, 10.753], [3.308, 2.64, 13.478], [5.188, 2.516, 10.324], [9.126, 8.425, 14.441], [5.891, 5.716, 7.224], [1.317, 1.88, 8.524], [0.708, 3.971, 7.028], [5.738, 10.369, 9.482], [5.073, 5.247, 11.645], [0.189, 0.71, 8.683], [9.818, 6.382, 7.692], [7.38, 8.677, 12.458], [0.458, 9.828, 7.849], [9.933, 0.17, 5.557], [6.12, 1.175, 10.408], [9.016, 1.282, 6.274], [1.591, 3.429, 11.615], [6.062, 6.858, 6.05], [0.074, 0.352, 10.238], [9.345, 1.273, 7.894], [4.539, 5.926, 8.116], [3.553, 7.612, 9.932], [2.402, 7.455, 7.586], [9.317, 7.139, 11.961], [9.585, 5.311, 5.383], [0.824, 10.264, 11.539], [3.516, 5.277, 11.172], [4.741, 8.423, 7.637], [5.683, 8.088, 16.452], [8.974, 8.442, 12.853], [5.104, 2.772, 8.739], [6.157, 8.235, 11.482], [5.697, 9.625, 5.56], [1.774, 3.389, 8.093], [0.839, 5.85, 11.142], [5.662, 4.224, 6.625], [7.757, 4.029, 18.912], [3.788, 7.325, 8.392], [6.449, 9.008, 10.058], [4.291, 3.592, 24.204], [7.792, 8.845, 24.222], [6.041, 0.928, 23.107], [7.791, -0.187, 22.83], [2.557, 8.952, 20.829], [9.484, 6.443, 20.917], [6.043, 7.55, 24.591], [4.292, 2.339, 22.619], [7.795, 7.594, 22.637], [4.172, 6.712, 18.712], [10.032, 2.224, 13.638], [6.039, 4.74, 24.636], [6.038, -0.506, 24.643], [7.834, 1.219, 18.99], [6.056, 1.219, 20.94], [2.608, 5.261, 19.242], [4.313, 7.949, 20.537], [6.143, 5.132, 19.301], [6.141, 3.698, 20.79], [4.291, -0.188, 22.822], [9.389, 5.322, 19.078], [0.703, 2.386, 20.585], [4.291, 8.846, 24.219], [0.791, -0.187, 22.823], [0.791, 3.594, 24.209], [7.865, 2.579, 20.446], [4.294, 7.592, 22.635], [2.546, -0.117, 19.298], [7.79, 3.592, 24.207], [2.695, 6.435, 20.928], [2.541, -0.504, 24.64], [7.689, 9.214, 18.822], [-0.119, 4.016, 17.682], [2.259, 3.674, 20.359], [2.543, 6.182, 23.116], [9.538, 2.3, 24.582], [2.55, 4.602, 17.222], [2.51, 1.178, 20.974], [4.331, 2.639, 20.538], [0.79, 7.811, 20.485], [9.544, 7.553, 24.592], [7.773, 7.906, 20.507], [9.658, -0.53, 17.075], [9.719, 3.724, 20.388], [7.792, 5.068, 22.824], [9.54, 0.931, 23.111], [7.524, 3.055, 13.707], [9.543, 6.183, 23.117], [2.543, 4.741, 24.637], [0.825, 6.269, 19.089], [5.877, 5.398, 17.14], [9.515, 1.18, 20.986], [2.192, 5.284, 13.853], [2.542, 2.301, 24.575], [0.787, 2.34, 22.625], [9.542, -0.504, 24.644], [2.541, 0.929, 23.105], [7.791, 2.34, 22.622], [3.984, 2.314, 16.281], [9.541, 4.741, 24.637], [0.793, 5.065, 22.823], [5.956, 6.462, 20.893], [0.792, 7.591, 22.635], [9.56, -0.13, 19.035], [0.791, 8.847, 24.218], [6.042, 6.183, 23.115], [6.04, 2.298, 24.576], [6.021, 0.025, 19.235], [4.363, 4.164, 19.174], [9.53, 8.959, 20.584], [4.293, 5.065, 22.818], [2.541, 7.553, 24.589], [7.046, 2.182, 15.36], [6.056, 9.036, 20.759], [4.285, 1.332, 19.096], [3.607, 4.322, 14.386], [0.916, 9.155, 18.98], [1.257, 2.504, 15.797], [0.121, 5.072, 16.142], [4.582, 6.659, 16.771], [1.674, 0.911, 12.347], [10.444, 0.498, 15.037], [8.116, 8.3, 16.596], [9.422, 6.281, 17.002], [7.731, 6.591, 18.968], [9.239, 4.327, 15.056], [8.182, 0.744, 15.226], [4.287, 9.312, 18.991], [5.593, 1.305, 14.574], [0.722, 1.206, 18.971], [2.663, 0.308, 17.16], [4.34, 0.41, 15.953], [5.022, 5.079, 13.271], [2.325, 2.576, 17.3], [5.814, 0.335, 17.101]]}, "run_times": ["melt and quench of 2 cells with the learned potential PET-MAD, 64 runs (167 atoms): 2,096 to 5,328 s each on 4 vCPUs (AMD EPYC, Intel Xeon).", "r²SCAN relaxation, 128 runs (167 atoms): 142 to 1,165 s each on 16 vCPUs (AMD EPYC, Intel Xeon).", "HSE06 single point, 4 runs (167 atoms): 651 to 1,505 s each on 16 vCPUs (AMD EPYC, Intel Xeon)."]}